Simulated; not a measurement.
{"series": "The A step (close-packed, with a square microfacet) between (111) terraces, on the (335) faces of fcc crystals", "what_changes": "the crystal", "about": "These values are gathered from the members' own records, and the series may have further members that aren't given here. A pair of members is compared in the methods that have both. The methods disagree on it if two put it in opposite orders, each by more than any stated margin, and it's otherwise too close to tell if one is within that margin. Signs are counted likewise. A percentage is null where the mean size is within the margin. Agreement between methods doesn't show that they're right.", "quantities": [{"quantity": "the step's energy, in meV/Å", "methods_and_checks": [{"for": ["Al"], "about": "Single points in VASP on PBEsol's structures, each stretched to the method's own bulk lattice, at 0 K and with no reconstruction. The slabs are about 24 Å thick, with 0.6 eV of smearing. The k-mesh is about 1.4 times as dense each way as our usual one. The method missed our check against 13 measured step energies: r²SCAN+rVV10 was within 20% on Cu, Ag, Pt and Pb, but far off on TiN(111) and Nb(110). Its dipoles were 28% and 76% under two measured ones."}, {"for": ["Cu", "Ir", "Ni", "Pt", "Rh"], "about": "Single points in VASP on PBEsol's structures, each stretched to the method's own bulk lattice, at 0 K and with no reconstruction. The slabs are about 18 Å thick, with 0.3 eV of smearing. The method missed our check against 13 measured step energies: r²SCAN+rVV10 was within 20% on Cu, Ag, Pt and Pb, but far off on TiN(111) and Nb(110). Its dipoles were 28% and 76% under two measured ones."}, {"for": ["fcc Co"], "about": "Single points in VASP on PBEsol's structures, each stretched to the method's own bulk lattice, at 0 K and with no reconstruction. The slabs are about 18 Å thick, with 0.3 eV of smearing. The method missed our check against 13 measured step energies: r²SCAN+rVV10 was within 20% on Cu, Ag, Pt and Pb, but far off on TiN(111) and Nb(110). Its dipoles were 28% and 76% under two measured ones. For cobalt, r²SCAN+rVV10 may be unreliable. Unlike PBEsol, RPBE and the LDA, it puts the fcc crystal below the hcp one in our runs, and its energies of steps on fcc Co(100) are 53 to 71% above PBEsol's."}], "members": [{"member": "Al", "note": "The thinner slab moves PBEsol's dipole of -0.042 debye by 0.012, so the dipoles are only rough.", "r²SCAN+rVV10": 93.0, "PBEsol": 84.1, "RPBE": 68.1, "LDA": 82.5}, {"member": "Cu", "r²SCAN+rVV10": 131.8, "PBEsol": 126.1, "RPBE": 91.6, "LDA": 136.2}, {"member": "Ir", "r²SCAN+rVV10": 265.6, "PBEsol": 265.4, "RPBE": 214.8, "LDA": 274.0}, {"member": "Ni", "r²SCAN+rVV10": 192.5, "PBEsol": 181.8, "RPBE": 143.4, "LDA": 193.4}, {"member": "Pt", "note": "In r²SCAN+rVV10, spin lowers the thinner slab by 3 meV for each period of step, so that method's values, which are without spin, aren't of its lowest state. The other methods weren't tried with spin.", "r²SCAN+rVV10": 131.0, "PBEsol": 138.2, "RPBE": 94.2, "LDA": 147.3}, {"member": "Rh", "r²SCAN+rVV10": 208.5, "PBEsol": 210.6, "RPBE": 163.5, "LDA": 223.1}, {"member": "fcc Co", "r²SCAN+rVV10": 170.8, "PBEsol": 215.9, "RPBE": 168.0, "LDA": 233.3}], "agreement": {"margin": 3.0, "all methods": {"on_each_member's_sign": {"agree": 7, "disagree": 0}, "on_each_pair's_order": {"agree": 18, "disagree": 2, "too_close_to_tell": 1}}, "PBEsol against r²SCAN+rVV10": {"on_each_member's_sign": {"agree": 7, "disagree": 0}, "on_each_pair's_order": {"agree": 18, "disagree": 2, "too_close_to_tell": 1}, "mean_difference": 4.13, "mean_absolute_difference_as_percent_of_the_mean_size": 6.7, "mean_absolute_difference_in_changes_between_members_as_percent_of_their_mean_size": 28.3}, "RPBE against r²SCAN+rVV10": {"on_each_member's_sign": {"agree": 7, "disagree": 0}, "on_each_pair's_order": {"agree": 18, "disagree": 2, "too_close_to_tell": 1}, "mean_difference": -35.7, "mean_absolute_difference_as_percent_of_the_mean_size": 20.9, "mean_absolute_difference_in_changes_between_members_as_percent_of_their_mean_size": 27.3}, "LDA against r²SCAN+rVV10": {"on_each_member's_sign": {"agree": 7, "disagree": 0}, "on_each_pair's_order": {"agree": 18, "disagree": 2, "too_close_to_tell": 1}, "mean_difference": 13.8, "mean_absolute_difference_as_percent_of_the_mean_size": 9.9, "mean_absolute_difference_in_changes_between_members_as_percent_of_their_mean_size": 35.4}}}, {"quantity": "the step's dipole, in debye for each period", "methods_and_checks": [{"for": ["Al"], "about": "Single points in VASP on PBEsol's structures, each stretched to the method's own bulk lattice, at 0 K and with no reconstruction. The slabs are about 24 Å thick, with 0.6 eV of smearing. The k-mesh is about 1.4 times as dense each way as our usual one. The method missed our check against 13 measured step energies: r²SCAN+rVV10 was within 20% on Cu, Ag, Pt and Pb, but far off on TiN(111) and Nb(110). Its dipoles were 28% and 76% under two measured ones."}, {"for": ["Cu", "Ir", "Ni", "Pt", "Rh"], "about": "Single points in VASP on PBEsol's structures, each stretched to the method's own bulk lattice, at 0 K and with no reconstruction. The slabs are about 18 Å thick, with 0.3 eV of smearing. The method missed our check against 13 measured step energies: r²SCAN+rVV10 was within 20% on Cu, Ag, Pt and Pb, but far off on TiN(111) and Nb(110). Its dipoles were 28% and 76% under two measured ones."}, {"for": ["fcc Co"], "about": "Single points in VASP on PBEsol's structures, each stretched to the method's own bulk lattice, at 0 K and with no reconstruction. The slabs are about 18 Å thick, with 0.3 eV of smearing. The method missed our check against 13 measured step energies: r²SCAN+rVV10 was within 20% on Cu, Ag, Pt and Pb, but far off on TiN(111) and Nb(110). Its dipoles were 28% and 76% under two measured ones. For cobalt, r²SCAN+rVV10 may be unreliable. Unlike PBEsol, RPBE and the LDA, it puts the fcc crystal below the hcp one in our runs, and its energies of steps on fcc Co(100) are 53 to 71% above PBEsol's."}], "members": [{"member": "Al", "note": "The thinner slab moves PBEsol's dipole of -0.042 debye by 0.012, so the dipoles are only rough."}, {"member": "Cu", "r²SCAN+rVV10": 0.136, "PBEsol": 0.126, "RPBE": 0.118, "LDA": 0.121}, {"member": "Ir", "r²SCAN+rVV10": 0.127, "PBEsol": 0.125, "RPBE": 0.12, "LDA": 0.119}, {"member": "Ni", "r²SCAN+rVV10": 0.119, "PBEsol": 0.129, "RPBE": 0.116, "LDA": 0.124}, {"member": "Pt", "note": "In r²SCAN+rVV10, spin lowers the thinner slab by 3 meV for each period of step, so that method's values, which are without spin, aren't of its lowest state. The other methods weren't tried with spin.", "r²SCAN+rVV10": 0.092, "PBEsol": 0.088, "RPBE": 0.082, "LDA": 0.083}, {"member": "Rh", "r²SCAN+rVV10": 0.15, "PBEsol": 0.147, "RPBE": 0.138, "LDA": 0.142}, {"member": "fcc Co", "r²SCAN+rVV10": 0.209, "RPBE": 0.196, "LDA": 0.19}]}]}